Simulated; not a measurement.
{"formula": "Er2ReB6", "space_group": "Pbam", "property": "electric field gradients and quadrupole couplings", "method": {"name": "r²SCAN", "program": "our DFT code", "known_error": "In our tests on 74 crystals, 83 quadrupole couplings of various elements lay typically 10% from the measured ones, and within 25% four times in five, though small ones can be far off."}, "notes": ["The gradients are for atoms at rest. Vzz is the tensor's principal value of largest size. A coupling is the size of eQVzz/h, for the isotope's tabulated quadrupole moment Q (Stone, IAEA, INDC(NDS)-0833, 2021). A site's number counts its element's sites in the structure's order. The gradients are calculated with harder PAW data than usual, which can change the gradients at elements other than Re by about a tenth.", "Spin–orbit coupling is left out, which can move the gradients at and beside Re. In our tests it moved some heavy elements' by next to nothing, and Bi's in Bi₂Se₃ by over half.", "In our tests on five metals of lanthanides with 4f in the core, each relaxed in both codes, our DFT code's and VASP's gradients at atoms other than the lanthanide and Pt differed by up to a quarter, and small ones and their asymmetries by more.", "Any hyperfine field from the 4f moments of Er is left out.", "The remaining notes are on the crystal's structure and ground state.", "Er is calculated as trivalent, with its 4f electrons held in the core, so their moment and levels are left out. Its PAW file is pslibrary's, regenerated with an added f projector that was set by agreement with VASP.", "The ground state's values with spin–orbit coupling are our DFT code's without it, plus the changes that VASP finds in r²SCAN, since our DFT code can't add it with our PAW files that hold 4f electrons in the core."], "caution": "Some of these results are doubtful; see the notes after them.", "structure": {"cell": {"a": 9.108, "b": 11.468, "c": 3.646}, "sites": [["Er", "4g", 0.0573, 0.1302, 0], ["Er", "4g", 0.1766, 0.414, 0], ["Re", "4g", 0.1384, 0.6793, 0], ["B", "4h", 0.0183, 0.2882, 0.5], ["B", "4h", 0.0531, 0.5669, 0.5], ["B", "4h", 0.0999, 0.9721, 0.5], ["B", "4h", 0.1306, 0.8148, 0.5], ["B", "4h", 0.208, 0.2351, 0.5], ["B", "4h", 0.2493, 0.5812, 0.5]], "relaxed_in": "r²SCAN", "starting_structure": "a calculated one from the Materials Project"}, "values": {"sites": {"Er1": {"Vzz_1e21_V_per_m2": null}, "Er2": {"Vzz_1e21_V_per_m2": null}, "Re": {"Vzz_1e21_V_per_m2": 10.6, "asymmetry": 0.24, "Vzz_axis": "at 76° to its shortest bond (to B)", "isotope": "187Re", "quadrupole_coupling_size_MHz": 497, "highest_NQR_line_MHz": 147}, "B1": {"Vzz_1e21_V_per_m2": -0.42, "asymmetry": 0.32, "isotope": "11B", "quadrupole_coupling_size_MHz": 0.416, "highest_NQR_line_MHz": 0.211}, "B2": {"Vzz_1e21_V_per_m2": -0.71, "asymmetry": 0.64, "isotope": "11B", "quadrupole_coupling_size_MHz": 0.694, "highest_NQR_line_MHz": 0.37}, "B3": {"Vzz_1e21_V_per_m2": -0.62, "asymmetry": 0.58, "isotope": "11B", "quadrupole_coupling_size_MHz": 0.604, "highest_NQR_line_MHz": 0.318}, "B4": {"Vzz_1e21_V_per_m2": -0.72, "asymmetry": 0.86, "isotope": "11B", "quadrupole_coupling_size_MHz": 0.707, "highest_NQR_line_MHz": 0.394}, "B5": {"Vzz_1e21_V_per_m2": -0.65, "asymmetry": 0.99, "isotope": "11B", "quadrupole_coupling_size_MHz": 0.638, "highest_NQR_line_MHz": 0.368}, "B6": {"Vzz_1e21_V_per_m2": -0.41, "asymmetry": 0.32, "isotope": "11B", "quadrupole_coupling_size_MHz": 0.405, "highest_NQR_line_MHz": 0.206}}}, "ground_state": {"method": "r²SCAN", "program": "our DFT code", "energy_above_hull_meV_per_atom": 0, "magnetic_order_without_4f_moments": "none"}, "notes_on_the_results": {"notes": ["In 10²¹ V/m², Vzz comes out as −3.31 (asymmetry 0.98) at Er1 and −6.29 (asymmetry 0.92) at Er2. That isn't given as a value, since the 4f electrons are frozen as a round shell, which leaves out their own gradient.", "By Löwdin's projections, Re's d orbitals hold 5.79 electrons, and dxy + dx²−y² − (dxz + dyz)/2 − dz² is 0.00, with z along the axis of Vzz. These counts move charge from anions to cations, so they compare only between sites with like neighbours, and to about 0.03 electron. A positive imbalance makes Vzz more positive, but uneven p orbitals, which aren't counted, often outweigh it.", "At B1, B2, B3, B4, B5 and B6, a coarser mesh of k-points may change the gradient by up to a quarter, or by 0.04 × 10²¹ V/m² where it is small.", "Where the asymmetry is near 1, Vzz's sign and axis say little."]}, "run_times": {"this_property": ["Our DFT code, r²SCAN single point with electric field gradients, 2 runs (36 atoms, 800 eV cutoff): 36 s (144 k-points) and 44 s (240 k-points) on 16 vCPUs (AMD EPYC).", "Our DFT code, r²SCAN single point (36 atoms, 240 k-points): 33 s on 16 vCPUs (AMD EPYC).", "Together these used 30 vCPU-minutes."]}}